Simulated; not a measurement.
{"material": "amorphous Si₈₁K₁₃Ti₆ oxide", "family": "silicate glasses and oxynitrides", "design": {"base": "Si", "second": "Ti", "second_percent": 6, "third": "K", "third_percent": 13, "fourth": null, "fourth_percent": 0, "nitrogen": 0}, "nominal_atomic_percent": {"K": 4.63, "O": 64.35, "Si": 28.88, "Ti": 2.14}, "method": "One cell of this glass, which learned potentials quenched from the melt and DFT then relaxed. One cell's values scatter about the glass's. Springs kept the hot anions from pairing. So fast a quench leaves more disorder than a real glass has, and the composition may really crystallise or unmix. VASP then calculated the cells in r²SCAN+rVV10 at one k-point, without spin. A cell counts as relaxed if no force is over 0.15 eV/Å. A learned potential proposes how the ions follow a strain or a field, and directions in which it slides are pinned. That can leave one cell's modulus a fifth too high. The moduli are Voigt's averages, an upper bound. Neighbours are counted within 1.32 times the cation's usual distance to its three nearest anions, and their means are over the cations. The mean bond length averages each kind of bond's median. The formation energy is from the elements' crystals and molecules, whose runs had their own cutoff and k-meshes, with no correction. The electrons' responses are plain r²SCAN's. The spectrum is of independent electrons on a finer mesh, with the empty bands raised by HSE06's shift. Tauc's line is fitted where α is 30,000 to 200,000 per cm, and no gap is given where it ends well below the cells' lowest transitions. The index is at 633 nm, from ε∞ in a finite field, with that spectrum's dispersion.", "check_against_measurements": {"summary": "Against measurements on dense films and bulk glasses of oxides and oxynitrides, this method's mean error, and its root-mean-square error in a change, were: density 1% low and 5% (45 cases); Young's modulus 18% low and 21% (29 cases); index 1% high and 3% (34 cases); dielectric constant κ 3% low and 37% (76 cases); Tauc gap 13% low and 23% (31 cases, and 1 with no value). Over amorphous materials of all sorts, they were 1% high and 2% for 50 bond lengths, and 1% high and 13% for 53 coordination numbers. No formation energy or thermal conductivity was compared.", "properties": {"density": {"bar": "met", "least_change_taken_as_resolved": "12%"}, "Young's modulus": {"bar": "missed, with an error in a change of 21% (23% among films), against a bar of 11% and 64% for predicting no change", "least_change_taken_as_resolved": "26%"}, "refractive index": {"bar": "missed, with an error in a change of 4.1% among films, against a bar of 3.5% and 19% for predicting no change", "least_change_taken_as_resolved": "7%"}, "dielectric constant κ": {"bar": "missed, with an error in a change of 37% (45% among films), against a bar of 15% and 90% for predicting no change", "least_change_taken_as_resolved": "57%"}, "Tauc gap": {"bar": "missed, with an error in a change of 23%, against a bar of 9% and 39% for predicting no change", "least_change_taken_as_resolved": "26%"}, "mean bond length": {"bar": "missed, with an error in a change of 2.7% among films, against a bar of 2% and 22% for predicting no change", "least_change_taken_as_resolved": "4%"}, "mean coordination number": {"bar": "missed, with an error in a change of 13% (15% among films), against a bar of 10% and 69% for predicting no change", "least_change_taken_as_resolved": "17%"}}}, "atoms_in_the_cell": {"K": 4, "O": 64, "Si": 29, "Ti": 2}, "density_g_per_cm3": 2.209, "youngs_modulus_gpa": 50.802, "mean_coordination": 4.457, "mean_bond_length_angstrom": 1.918, "formation_energy_ev_per_atom": -2.958, "static_dielectric_constant": 5.064, "refractive_index": 1.471, "bulk_modulus_gpa": 29.903, "shear_modulus_gpa": 20.875, "electronic_dielectric_constant": 2.138, "hse06_gap_between_levels_at_gamma_ev": 5.778, "failures": [], "structure_from_the_learned_potential": {"cubic_cell_side_angstrom": 11.643, "positions_angstrom": {"K": [[10.868, 1.472, 4.126], [2.253, 5.508, 7.436], [10.651, 3.823, 11.327], [7.317, 7.739, 6.298]], "O": [[9.431, 2.796, 8.516], [2.624, 9.783, 6.818], [10.917, 9.661, 3.113], [6.706, 7.008, 1.612], [8.094, 3.069, 2.945], [1.636, 10.743, 2.648], [3.552, 7.565, 5.78], [4.499, 2.406, 8.823], [9.618, 7.958, 7.906], [6.979, 5.341, 3.627], [11.309, 3.287, 2.288], [2.153, 4.388, 2.302], [0.547, 10.674, 8.044], [4.728, 5.299, 2.297], [3.434, 9.127, 3.567], [7.982, 0.641, 3.881], [7.757, 9.802, 9.753], [6.228, 4.258, 9.043], [4.232, 11.464, 2.589], [9.047, 0.146, 8.473], [0.346, 5.217, 4.077], [1.333, 9.854, 10.652], [6.013, 11.265, 11.049], [7.003, 1.891, 8.146], [2.449, 0.868, 8.465], [3.313, 9.699, 0.921], [2.987, 2.755, 6.626], [3.65, 4.145, 4.467], [10.825, 3.618, 5.881], [9.835, 5.738, 9.618], [0.087, 1.496, 7.524], [7.03, 5.364, 11.262], [0.511, 8.194, 7.101], [7.252, 11.009, 6.32], [2.878, 6.547, 3.553], [3.418, 1.398, 4.457], [10.152, 8.362, 5.345], [9.59, 10.86, 5.099], [4.565, 0.647, 6.877], [5.183, 9.374, 6.627], [8.489, 0.419, 10.972], [11.414, 10.933, 0.822], [2.904, 7.79, 10.873], [5.314, 11.18, 4.927], [8.694, 7.406, 11.468], [10.788, 6.097, 6.308], [3.662, 7.866, 8.332], [6.452, 2.187, 10.701], [8.773, 1.452, 6.255], [9.388, 5.075, 4.238], [5.734, 1.817, 3.482], [7.243, 6.705, 8.954], [5.796, 10.905, 8.401], [10.289, 10.202, 10.234], [1.39, 2.898, 4.339], [0.501, 4.089, 8.626], [0.996, 8.616, 1.224], [4.864, 6.29, 10.02], [5.363, 7.354, 3.874], [8.713, 5.321, 1.633], [5.243, 8.935, 10.153], [0.427, 10.19, 5.419], [0.35, 0.566, 10.094], [7.13, 1.146, 1.393]], "Si": [[3.357, 5.053, 3.127], [3.799, 7.7, 4.179], [2.865, 2.797, 4.989], [6.156, 10.227, 9.786], [7.853, 6.331, 0.644], [7.232, 1.699, 2.902], [6.052, 2.667, 9.196], [5.939, 6.26, 2.812], [6.366, 5.659, 9.812], [10.653, 7.635, 6.743], [4.718, 0.617, 3.931], [8.577, 1.596, 7.883], [2.148, 8.94, 0.078], [0.38, 9.957, 1.974], [0.022, 10.808, 10.854], [6.991, 0.855, 11.461], [0.801, 3.923, 3.136], [10.674, 9.751, 4.714], [3.188, 10.268, 2.441], [4.2, 7.745, 9.875], [5.606, 11.016, 6.654], [10.752, 5.008, 5.101], [1.023, 9.721, 6.859], [3.783, 8.682, 6.935], [3.631, 1.647, 7.69], [8.908, 10.955, 9.844], [8.359, 4.662, 3.084], [8.302, 0.153, 5.398], [0.872, 0.551, 8.529]], "Ti": [[8.999, 7.145, 9.566], [11.068, 3.21, 7.691]]}}, "structure_relaxed_by_dft": {"cubic_cell_side_angstrom": 11.626, "positions_angstrom": {"K": [[10.906, 1.435, 4.179], [2.29, 5.486, 7.455], [10.699, 3.779, 11.284], [7.327, 7.777, 6.281]], "O": [[9.429, 2.773, 8.533], [2.631, 9.779, 6.811], [10.885, 9.66, 3.102], [6.698, 7.011, 1.598], [8.087, 3.073, 2.941], [1.625, 10.741, 2.637], [3.533, 7.544, 5.77], [4.494, 2.403, 8.824], [9.612, 7.955, 7.901], [6.957, 5.338, 3.608], [11.263, 3.264, 2.318], [2.134, 4.368, 2.293], [0.535, 10.665, 8.024], [4.707, 5.298, 2.263], [3.406, 9.132, 3.583], [7.986, 0.643, 3.881], [7.738, 9.774, 9.732], [6.246, 4.245, 9.025], [4.228, 11.455, 2.578], [9.05, 0.121, 8.446], [0.339, 5.221, 4.073], [1.337, 9.862, 10.632], [6.0, 11.241, 11.042], [7.001, 1.866, 8.155], [2.437, 0.873, 8.45], [3.305, 9.668, 0.929], [2.993, 2.763, 6.622], [3.65, 4.153, 4.452], [10.795, 3.606, 5.864], [9.809, 5.704, 9.586], [0.078, 1.509, 7.487], [7.034, 5.355, 11.242], [0.524, 8.181, 7.094], [7.242, 11.001, 6.32], [2.852, 6.545, 3.523], [3.413, 1.402, 4.449], [10.153, 8.337, 5.334], [9.582, 10.839, 5.112], [4.566, 0.657, 6.867], [5.183, 9.35, 6.612], [8.473, 0.411, 10.94], [11.389, 10.942, 0.811], [2.882, 7.767, 10.853], [5.301, 11.158, 4.921], [8.692, 7.403, 11.44], [10.774, 6.078, 6.321], [3.655, 7.849, 8.32], [6.437, 2.183, 10.704], [8.769, 1.46, 6.252], [9.361, 5.094, 4.245], [5.735, 1.819, 3.487], [7.236, 6.703, 8.941], [5.767, 10.879, 8.393], [10.278, 10.174, 10.214], [1.389, 2.911, 4.352], [0.506, 4.077, 8.624], [0.97, 8.612, 1.21], [4.856, 6.264, 10.002], [5.335, 7.349, 3.85], [8.712, 5.329, 1.632], [5.226, 8.909, 10.151], [0.438, 10.172, 5.401], [0.329, 0.587, 10.063], [7.132, 1.132, 1.4]], "Si": [[3.341, 5.05, 3.105], [3.772, 7.692, 4.166], [2.871, 2.804, 4.984], [6.135, 10.202, 9.779], [7.851, 6.331, 0.641], [7.233, 1.7, 2.904], [6.048, 2.656, 9.195], [5.918, 6.257, 2.789], [6.363, 5.647, 9.796], [10.65, 7.622, 6.739], [4.713, 0.618, 3.923], [8.573, 1.578, 7.882], [2.137, 8.927, 0.074], [0.367, 9.958, 1.961], [0.019, 10.807, 10.829], [6.981, 0.846, 11.453], [0.788, 3.915, 3.14], [10.661, 9.735, 4.706], [3.178, 10.261, 2.44], [4.184, 7.721, 9.865], [5.595, 10.996, 6.645], [10.729, 5.005, 5.096], [1.031, 9.712, 6.846], [3.78, 8.663, 6.923], [3.629, 1.648, 7.684], [8.894, 10.921, 9.821], [8.346, 4.666, 3.081], [8.297, 0.155, 5.399], [0.858, 0.563, 8.501]], "Ti": [[8.991, 7.13, 9.546], [11.04, 3.219, 7.681]]}}, "run_times": ["melt and quench on the learned potential PET-MAD-S 1.6 (with VASP's single points, to correct its pressure), 6 runs (99 to 102 atoms): 6,884 to 8,413 s each on 4 vCPUs (AMD EPYC).", "r²SCAN+rVV10 relaxation in VASP, 6 runs (99 to 102 atoms): 276 to 1,702 s each on 16 vCPUs (AMD EPYC, Intel Xeon).", "r²SCAN response to a field in VASP, 4 runs (99 to 102 atoms): 1,676 to 3,079 s each on 16 vCPUs (AMD EPYC).", "r²SCAN+rVV10 force constants in VASP, 4 runs (99 to 102 atoms): 625 to 1,249 s each on 16 vCPUs (AMD EPYC, Intel Xeon).", "r²SCAN+rVV10 elastic constants in VASP, 6 runs (99 to 102 atoms): 979 to 2,275 s each on 16 vCPUs (AMD EPYC, Intel Xeon).", "HSE06 levels in VASP, 4 runs (99 to 102 atoms): 159 to 262 s each on 16 vCPUs (AMD EPYC).", "r²SCAN optical spectrum in VASP, 4 runs (99 to 102 atoms): 933 to 1,387 s each on 16 vCPUs (AMD EPYC).", "r²SCAN response to a field in VASP (again, by damped steps, as the Born charges had missed their sum rule) (99 atoms): 2,478 s on 16 vCPUs (AMD EPYC)."]}